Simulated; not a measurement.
{"layers_of": "CH3C", "formula": "C2H3", "series": "Only the coverage changes.", "face": "Rh(100)", "about": "Part of a network of reactions for the thermal atomic layer deposition of Rh on itself. The slab was cut from the crystal at rev-vdW-DF2's lattice (a = 3.811 Å), and is 7.6 Å thick, with its lowest 60% of atoms held. In rev-vdW-DF2 its surface energy is 14% above that of the lowest face that was tried, (111). In rev-vdW-DF2's tests of this slab with Cl, CO and an adatom, a finer k-mesh than the energies' moved an energy of adsorption by up to 0.01 eV (0.6%), a wider cell (where the site was the same) by 0.007 eV (0.4%), and more held layers by 0.02 eV (1.1%), where the percentages are of those energies' mean size.", "method": "Plane-wave PAW DFT in our DFT code. rev-vdW-DF2 made the structures and vibrations, from starts that learned potentials proposed, and r²SCAN+rVV10, optB88-vdW and RPBE are single points on those structures. optB88-vdW is close kin to rev-vdW-DF2, so their agreement shows little. RPBE has no dispersion, so it binds large fragments too weakly, to the slab and to each other. A star marks what is adsorbed. Energies are electronic, with no zero-point energy unless they say so. PET-MAD ran with D3 dispersion. The slab is Rh80, with its lowest 48 atoms held, in a cell of 1.16 nm² by 25 Å, with a dipole correction. Its k-mesh is 2×2 shifted for structures and 3×3 for energies, which are extrapolated from a Gaussian smearing of 0.2 eV. Each energy had a search for lower electronic states. rev-vdW-DF2's also tested for a magnet, and the other methods have spin only where it found one. Each layer is the lowest that was found with every copy whole and touching the slab, and with no atom of the slab over about 1.8 Å from its site. It has to repeat with the cell, so an order that doesn't fit is missed. Copies may not come within bonding distance, of about 1.25 single bonds, except by metal, Si or B atoms, or as bare P. Nothing here tests a layer against breaking up, or against a compound of the film.", "known_errors": ["Against 9 binding energies of H, O and small molecules on Ru, Rh and Ir, derived from measurements, the mean absolute error was 0.33 eV (29% of the mean size) in rev-vdW-DF2, 0.49 (43%) in r²SCAN+rVV10, 0.33 (29%) in optB88-vdW and 0.29 (25%) in RPBE. In rev-vdW-DF2, all of them were too strong. RPBE's error is mostly that of NH₃ and two alkanes, which it binds too weakly or not at all. In rev-vdW-DF2, 7 differences between them of over 0.2 eV (0.61 on average) were 25% off, and 100% had the right sign. So rev-vdW-DF2 missed our pass mark (0.2 eV and 25%, with differences under 50% off and 85% right in sign). Trends between faces are barely tested. No measured case had a halogen, a precursor or a large ligand, or was on Mo or a compound.", "Against the 7 densest layers seen in vacuum on Ru and Rh, the mean absolute error was 0.10 of a layer (17% of the mean size) in rev-vdW-DF2, 0.14 (23%) in r²SCAN+rVV10, 0.10 (17%) in optB88-vdW and 0.08 (14%) in RPBE. Ours end where one more molecule binds by under 30 kT, partly at assumed temperatures, and Cl's and Br's were 56% and 31% too dense in rev-vdW-DF2, though slow sticking may limit the measured ones. Against 2 measured falls of binding with coverage on Ru, the mean absolute error was 0.18 eV (41% of the mean size) in rev-vdW-DF2, 0.15 (34%) in r²SCAN+rVV10, 0.18 (40%) in optB88-vdW and 0.07 (16%) in RPBE. So rev-vdW-DF2 met our pass mark (20% in the layers, and 0.2 eV and 50% in the falls). No measured case was of a large ligand, or on Mo or a compound.", "For 42 random fragments and faces, a search twice as long from another seed differed by 0.010 eV a copy on average over 216 counts (4% of their mean change with coverage), and 0.24 at worst, where no atom of the slab had moved by over 0.8 Å. Where one had, it was 0.037 eV a copy on average over 69 counts (11% of their mean change with coverage), and 0.23 at worst.", "In 54 random cases with no spin in the narrower cells, VASP's r²SCAN+rVV10 gave the changes in a copy's mean energy with coverage within 0.011 eV of this program's on average (2.4% of their mean size), and 0.05 eV at worst."], "search": "At each count the learned potential PET-MAD began 48 to 96 relaxations, of ordered and random arrangements and of changes to the lowest. Another learned potential also ranked the lowest, with short anneals. DFT relaxed up to 4 of each count, and a lower one may exist.", "reaction": "2 CH4(g) → CH3C* + 2.5 H2(g)", "how_to_read": "A further copy's energy is the mean for those added since the row before. Structures have z from the clean slab's highest atom, and leave out H. Distances between copies leave out H. Only the last listed copy vibrates, with everything else still, and it needn't be a typical one.", "clean_face_in_rev-vdW-DF2": {"sides_Å": [[10.78, 0.0], [0.0, 10.78]], "repeats_of_its_smallest_cell": 16, "work_function_eV": 5.37, "highest_atoms_Å": "Rh 1.35 1.35 -1.82; Rh 1.35 4.04 -1.82; Rh 1.35 6.74 -1.82; Rh 1.35 9.43 -1.82; Rh 4.04 1.35 -1.82; Rh 4.04 4.04 -1.82; Rh 4.04 6.74 -1.82; Rh 4.04 9.43 -1.82; Rh 6.74 1.35 -1.82; Rh 6.74 4.04 -1.82; Rh 6.74 6.74 -1.82; Rh 6.74 9.43 -1.82; Rh 9.43 1.35 -1.82; Rh 9.43 4.04 -1.82; Rh 9.43 6.74 -1.82; Rh 9.43 9.43 -1.82; Rh 0.00 0.00 0.00; Rh 0.00 2.70 0.00; Rh 0.00 5.39 0.00; Rh 0.00 8.09 0.00; Rh 2.70 0.00 0.00; Rh 2.70 2.70 0.00; Rh 2.70 5.39 0.00; Rh 2.70 8.09 0.00; Rh 5.39 0.00 0.00; Rh 5.39 2.70 0.00; Rh 5.39 5.39 0.00; Rh 5.39 8.09 0.00; Rh 8.09 0.00 0.00; Rh 8.09 2.69 0.00; Rh 8.08 5.39 0.00; Rh 8.09 8.09 0.00"}, "layers": [{"copies": 1, "per_nm²": 0.9, "each_further_copy_eV": {"rev-vdW-DF2": 0.75, "r²SCAN+rVV10": 0.79, "optB88-vdW": 0.83, "RPBE": 1.5, "range": "0.75 eV, 78% of their mean size (0.08 eV without RPBE)", "signs": "agree"}, "in_rev-vdW-DF2": {"copies_by_their_bonds": {"C to 4 Rh": 1}, "bonds_to_the_slab_Å": {"C–Rh": "2.11 to 2.12"}, "mean_bader_charge_e": -0.31, "work_function_eV": 5.05, "largest_move_of_a_slab_atom_Å": 0.06, "the_last_copy's_wavenumbers_cm-1": "7i 142 146 324 362 362 944 945 988 1325 1391 1395 2906 2970 2974", "structure_Å": "C 9.43 4.04 1.03; C 9.42 4.04 2.55"}}, {"copies": 4, "per_nm²": 3.4, "each_further_copy_eV": {"rev-vdW-DF2": 0.77, "r²SCAN+rVV10": 0.82, "optB88-vdW": 0.84, "RPBE": 1.58, "range": "0.81 eV, 81% of their mean size (0.07 eV without RPBE)", "signs": "agree"}, "mean_of_all_copies_eV": {"rev-vdW-DF2": 0.77, "r²SCAN+rVV10": 0.82, "optB88-vdW": 0.84, "RPBE": 1.56}, "in_rev-vdW-DF2": {"copies_by_their_bonds": {"C to 4 Rh": 4}, "bonds_to_the_slab_Å": {"C–Rh": "2.10 to 2.12"}, "to_the_nearest_other_copy_Å": "3.81", "mean_bader_charge_e": -0.34, "work_function_eV": 4.38, "largest_move_of_a_slab_atom_Å": 0.11, "the_last_copy's_wavenumbers_cm-1": "88 146 186 319 367 387 948 951 980 1320 1400 1401 2902 2966 2983", "structure_Å": "C 4.04 6.74 1.04; C 4.05 6.74 2.56; C 1.35 4.04 1.04; C 1.35 4.05 2.56; C 9.43 1.35 1.04; C 9.44 1.35 2.56; C 6.74 9.43 1.04; C 6.74 9.44 2.56"}}, {"copies": 6, "per_nm²": 5.2, "each_further_copy_eV": {"rev-vdW-DF2": 0.88, "r²SCAN+rVV10": 0.98, "optB88-vdW": 0.93, "RPBE": 1.75, "range": "0.87 eV, 77% of their mean size (0.10 eV without RPBE)", "signs": "agree"}, "mean_of_all_copies_eV": {"rev-vdW-DF2": 0.81, "r²SCAN+rVV10": 0.87, "optB88-vdW": 0.87, "RPBE": 1.63}, "in_rev-vdW-DF2": {"copies_by_their_bonds": {"C to 4 Rh": 6}, "bonds_to_the_slab_Å": {"C–Rh": "2.10 to 2.13"}, "to_the_nearest_other_copy_Å": "3.76 to 3.80", "mean_bader_charge_e": -0.36, "work_function_eV": 4.11, "largest_move_of_a_slab_atom_Å": 0.12, "the_last_copy's_wavenumbers_cm-1": "98 154 215 311 371 385 945 950 976 1317 1395 1404 2900 2959 2975", "structure_Å": "C 6.74 9.43 1.04; C 6.75 9.37 2.56; C 1.35 4.04 1.04; C 1.30 4.05 2.56; C 6.74 4.04 1.05; C 6.77 4.07 2.57; C 4.04 1.35 1.05; C 4.02 1.33 2.57; C 9.43 1.35 1.04; C 9.47 1.33 2.56; C 4.04 6.74 1.04; C 4.03 6.79 2.56"}}, {"copies": 8, "per_nm²": 6.9, "each_further_copy_eV": {"rev-vdW-DF2": 0.99, "r²SCAN+rVV10": 1.1, "optB88-vdW": 1.03, "RPBE": 1.94, "range": "0.95 eV, 75% of their mean size (0.11 eV without RPBE)", "signs": "agree"}, "mean_of_all_copies_eV": {"rev-vdW-DF2": 0.85, "r²SCAN+rVV10": 0.93, "optB88-vdW": 0.91, "RPBE": 1.7}, "in_rev-vdW-DF2": {"copies_by_their_bonds": {"C to 4 Rh": 8}, "bonds_to_the_slab_Å": {"C–Rh": "2.12 to 2.13"}, "to_the_nearest_other_copy_Å": "3.81", "mean_bader_charge_e": -0.38, "work_function_eV": 3.91, "largest_move_of_a_slab_atom_Å": 0.11, "the_last_copy's_wavenumbers_cm-1": "99 187 206 300 375 376 948 949 967 1316 1403 1409 2904 2965 2972", "structure_Å": "C 4.03 1.35 1.04; C 4.01 1.36 2.56; C 9.42 6.74 1.04; C 9.40 6.75 2.56; C 9.44 1.34 1.04; C 9.47 1.33 2.56; C 1.35 9.42 1.04; C 1.36 9.40 2.56; C 6.74 4.03 1.04; C 6.75 4.01 2.56; C 1.34 4.05 1.04; C 1.33 4.08 2.56; C 4.05 6.73 1.04; C 4.08 6.72 2.56; C 6.73 9.44 1.04; C 6.72 9.47 2.56"}}, {"copies": 9, "per_nm²": 7.7, "each_further_copy_eV": {"rev-vdW-DF2": 2.38, "r²SCAN+rVV10": 2.51, "optB88-vdW": 2.41, "RPBE": 3.6, "range": "1.22 eV, 45% of their mean size (0.13 eV without RPBE)", "signs": "agree"}, "mean_of_all_copies_eV": {"rev-vdW-DF2": 1.02, "r²SCAN+rVV10": 1.1, "optB88-vdW": 1.08, "RPBE": 1.91}, "in_rev-vdW-DF2": {"copies_by_their_bonds": {"C to 4 Rh": 9}, "bonds_to_the_slab_Å": {"C–Rh": "2.06 to 2.23"}, "to_the_nearest_other_copy_Å": "2.87 to 3.56", "mean_bader_charge_e": -0.36, "work_function_eV": 3.81, "largest_move_of_a_slab_atom_Å": 0.25, "the_last_copy's_wavenumbers_cm-1": "184 251 275 310 372 429 940 951 977 1313 1403 1413 2907 2964 2972", "structure_Å": "C 4.03 1.31 1.04; C 4.01 1.24 2.56; C 4.06 6.76 1.04; C 4.10 6.82 2.56; C 9.43 6.92 1.10; C 9.45 7.16 2.60; C 9.42 1.16 1.10; C 9.39 0.93 2.60; C 6.55 4.05 1.10; C 6.31 4.07 2.60; C 1.37 9.42 1.04; C 1.40 9.37 2.56; C 6.70 9.44 1.04; C 6.62 9.47 2.56; C 9.45 4.05 1.21; C 9.51 4.08 2.72; C 1.54 4.04 1.10; C 1.77 4.01 2.60"}}, {"copies": 10, "per_nm²": 8.6, "each_further_copy_eV": {"rev-vdW-DF2": 2.56, "r²SCAN+rVV10": 2.7, "optB88-vdW": 2.57, "RPBE": 3.78, "range": "1.22 eV, 42% of their mean size (0.14 eV without RPBE)", "signs": "agree"}, "mean_of_all_copies_eV": {"rev-vdW-DF2": 1.18, "r²SCAN+rVV10": 1.26, "optB88-vdW": 1.23, "RPBE": 2.1}, "in_rev-vdW-DF2": {"copies_by_their_bonds": {"C to 4 Rh": 9, "C to 3 Rh": 1}, "bonds_to_the_slab_Å": {"C–Rh": "1.96 to 2.38"}, "to_the_nearest_other_copy_Å": "2.89 to 3.39", "mean_bader_charge_e": -0.35, "work_function_eV": 3.69, "largest_move_of_a_slab_atom_Å": 0.33, "the_last_copy_is_bonded": "C to 4 Rh", "the_last_copy's_wavenumbers_cm-1": "205 240 273 349 376 438 939 951 989 1310 1409 1414 2899 2957 2968", "structure_Å": "C 9.12 7.06 1.25; C 8.96 7.25 2.73; C 4.23 6.74 1.11; C 4.46 6.81 2.60; C 1.56 3.85 1.16; C 1.80 3.65 2.65; C 6.67 9.47 1.05; C 6.52 9.54 2.56; C 9.44 4.03 1.22; C 9.44 3.97 2.72; C 6.56 4.01 1.11; C 6.31 4.00 2.61; C 1.34 6.73 1.21; C 1.30 6.67 2.72; C 9.44 1.15 1.11; C 9.39 0.93 2.61; C 4.09 1.33 1.05; C 4.24 1.27 2.56; C 1.41 9.63 1.13; C 1.42 9.86 2.63"}}, {"copies": 12, "per_nm²": 10.3, "each_further_copy_eV": {"rev-vdW-DF2": 3.05, "r²SCAN+rVV10": 3.11, "optB88-vdW": 3.02, "RPBE": 4.19, "range": "1.17 eV, 35% of their mean size (0.09 eV without RPBE)", "signs": "agree"}, "mean_of_all_copies_eV": {"rev-vdW-DF2": 1.49, "r²SCAN+rVV10": 1.57, "optB88-vdW": 1.52, "RPBE": 2.45}, "in_rev-vdW-DF2": {"copies_by_their_bonds": {"C to 4 Rh": 8, "C to 2 Rh": 4}, "bonds_to_the_slab_Å": {"C–Rh": "1.90 to 2.20"}, "to_the_nearest_other_copy_Å": "3.06 to 3.12", "mean_bader_charge_e": -0.3, "work_function_eV": 3.15, "largest_move_of_a_slab_atom_Å": 0.3, "the_last_copy_is_bonded": "C to 4 Rh", "the_last_copy's_wavenumbers_cm-1": "274 288 302 361 405 425 947 947 1030 1311 1435 1448 2968 3050 3079", "structure_Å": "C 6.73 1.54 1.15; C 6.73 1.77 2.64; C 9.43 -0.02 1.60; C 9.44 0.02 3.09; C 4.04 6.92 1.15; C 4.05 7.16 2.64; C 9.44 6.93 1.15; C 9.44 7.16 2.64; C 1.35 1.54 1.15; C 1.34 1.77 2.64; C 4.04 -0.02 1.60; C 4.05 0.02 3.09; C 4.04 3.86 1.15; C 4.05 3.71 2.65; C 1.35 5.37 1.60; C 1.34 5.41 3.09; C 6.74 9.25 1.15; C 6.73 9.10 2.65; C 1.35 9.26 1.15; C 1.34 9.10 2.65; C 6.74 5.37 1.60; C 6.73 5.41 3.09; C 9.43 3.86 1.15; C 9.44 3.71 2.65"}}, {"copies": 13, "per_nm²": 11.2, "each_further_copy_eV": {"rev-vdW-DF2": 5.48, "r²SCAN+rVV10": 5.79, "optB88-vdW": 5.74, "RPBE": 7.24, "range": "1.76 eV, 29% of their mean size (0.31 eV without RPBE)", "signs": "agree"}, "mean_of_all_copies_eV": {"rev-vdW-DF2": 1.8, "r²SCAN+rVV10": 1.9, "optB88-vdW": 1.85, "RPBE": 2.82}, "in_rev-vdW-DF2": {"copies_by_their_bonds": {"C to 4 Rh": 11, "C to 2 Rh": 2}, "bonds_to_the_slab_Å": {"C–Rh": "1.91 to 2.36"}, "to_the_nearest_other_copy_Å": "2.78 to 2.95", "mean_bader_charge_e": -0.31, "work_function_eV": 3.14, "largest_move_of_a_slab_atom_Å": 0.31, "the_last_copy_is_bonded": "C to 4 Rh", "the_last_copy's_wavenumbers_cm-1": "289 334 377 417 454 600 931 952 1044 1319 1436 1466 3038 3102 3132", "structure_Å": "C 4.04 9.44 1.26; C 4.00 9.47 2.76; C 2.83 4.05 1.61; C 3.00 4.08 3.09; C 1.16 1.53 1.19; C 1.00 1.69 2.66; C 6.64 4.26 1.13; C 6.66 4.44 2.62; C 6.84 9.22 1.17; C 6.93 9.02 2.64; C 1.25 9.36 1.23; C 1.19 9.24 2.72; C 4.25 6.63 1.17; C 4.46 6.55 2.64; C 9.43 -0.13 1.61; C 9.40 -0.30 3.09; C 9.60 3.88 1.14; C 9.70 3.78 2.63; C 1.25 6.57 1.21; C 1.12 6.43 2.69; C 9.22 6.84 1.13; C 9.03 6.83 2.62; C 6.90 1.44 1.21; C 7.04 1.57 2.69; C 4.11 1.44 1.23; C 4.23 1.50 2.72"}}, {"copies": 14, "per_nm²": 12.0, "each_further_copy_eV": {"rev-vdW-DF2": 6.68, "r²SCAN+rVV10": 6.86, "optB88-vdW": 6.86, "RPBE": 8.17, "range": "1.49 eV, 21% of their mean size (0.18 eV without RPBE)", "signs": "agree"}, "mean_of_all_copies_eV": {"rev-vdW-DF2": 2.14, "r²SCAN+rVV10": 2.25, "optB88-vdW": 2.21, "RPBE": 3.2}, "in_rev-vdW-DF2": {"copies_by_their_bonds": {"C to 4 Rh": 10, "C to 2 Rh": 3, "C to 3 Rh": 1}, "bonds_to_the_slab_Å": {"C–Rh": "1.92 to 2.43"}, "to_the_nearest_other_copy_Å": "2.64 to 2.91", "mean_bader_charge_e": -0.3, "work_function_eV": 3.0, "largest_move_of_a_slab_atom_Å": 0.32, "the_last_copy_is_bonded": "C to 4 Rh", "the_last_copy's_wavenumbers_cm-1": "273 360 422 431 470 633 923 950 1050 1304 1433 1483 3008 3171 3201", "structure_Å": "C 6.86 1.41 1.20; C 7.05 1.48 2.69; C 6.85 6.67 1.20; C 7.05 6.61 2.69; C 2.94 4.07 1.57; C 3.19 4.07 3.04; C 4.06 6.70 1.18; C 4.12 6.72 2.67; C 4.07 1.43 1.19; C 4.12 1.42 2.68; C 9.54 4.03 1.11; C 9.57 4.02 2.62; C 9.49 0.12 1.61; C 9.53 0.26 3.10; C 9.49 7.95 1.62; C 9.53 7.81 3.12; C 6.81 9.43 1.23; C 6.64 9.43 2.71; C 1.08 6.37 1.23; C 0.93 6.08 2.68; C 1.15 1.63 1.18; C 0.97 1.91 2.63; C 4.02 9.46 1.29; C 3.78 9.46 2.77; C 1.31 9.42 1.19; C 1.15 9.40 2.67; C 6.64 4.05 1.09; C 6.39 4.05 2.56"}}, {"copies": 16, "per_nm²": 13.8, "mean_of_all_copies_eV": {"rev-vdW-DF2": 2.86, "r²SCAN+rVV10": 2.99, "optB88-vdW": 2.93, "RPBE": 3.96}, "in_rev-vdW-DF2": {"copies_by_their_bonds": {"C to 3 Rh": 8, "C to 4 Rh": 8}, "bonds_to_the_slab_Å": {"C–Rh": "2.00 to 2.38"}, "to_the_nearest_other_copy_Å": "2.34 to 2.68", "mean_bader_charge_e": -0.3, "work_function_eV": 3.07, "largest_move_of_a_slab_atom_Å": 1.53, "the_last_copy_is_bonded": "C to 3 Rh", "the_last_copy's_wavenumbers_cm-1": "349 461 488 514 530 667 944 961 1140 1343 1450 1500 3034 3301 3405", "structure_Å": "C 4.27 10.75 1.68; C 4.31 10.68 3.18; C 6.63 2.65 1.67; C 6.83 2.48 3.14; C 9.39 1.35 1.13; C 9.76 1.29 2.55; C 9.27 6.74 1.11; C 8.96 6.62 2.56; C 4.21 2.69 1.73; C 4.19 2.73 3.24; C 4.15 8.07 1.35; C 3.59 8.14 2.69; C 9.40 4.04 1.18; C 9.65 3.97 2.65; C 1.43 9.47 1.17; C 1.34 9.60 2.66; C 1.53 1.35 1.19; C 1.68 1.48 2.67; C 6.59 5.36 1.65; C 6.76 5.23 3.13; C 1.38 6.72 1.08; C 0.90 6.75 2.51; C 4.17 5.46 1.67; C 3.99 5.62 3.16; C 1.43 4.08 1.09; C 1.69 4.25 2.54; C 6.46 8.10 1.67; C 6.37 8.12 3.19; C 9.32 9.35 1.25; C 9.39 9.16 2.75; C 6.65 10.80 1.44; C 7.16 10.64 2.80"}}], "denser_layers": "The search stopped once further copies bound over 3.5 eV more weakly than a lone one on PET-MAD. Beyond 12 in the cell further copies bind over 3.5 eV more weakly than a lone one in rev-vdW-DF2, so those rows are forced packings. A real layer may saturate well before that, or take up more by rebuilding the face further.", "whether_the_methods_agree_on_further_copies": {"margin_eV": 0.05, "on_each_member's_sign": {"agree": 9, "disagree": 0}, "on_each_pair's_order": {"agree": 35, "disagree": 0, "too_close_to_tell": 1}}, "doubts": ["Some of these results are doubtful; see the notes after them."], "notes_on_the_results": {"doubts": ["With 16 in the cell, atoms of the slab move by up to 1.5 Å, which the listed structures don't show. So those energies include a lifting of atoms or a rebuilding of the face, which wasn't searched for itself. They can lie several eV a cell above the lowest, so no further copy's energy is listed between such a row and the next."]}, "run_times": ["a search for a fragment's layers with the learned potential PET-MAD (160 atoms): 4,331 s on 16 vCPUs (AMD EPYC).", "anneals by molecular dynamics, and relaxations with a learned potential, and not DFT, 10 runs (85 to 160 atoms): 70 to 138 s each on one shared H100.", "relaxations with a learned potential, and not DFT, 10 runs (85 to 160 atoms): 1 to 3 s each on one shared H100.", "rev-vdW-DF2 relaxation of a slab in our DFT code, 35 runs (80 to 160 atoms): 67 to 1,395 s each on 16 vCPUs (AMD EPYC, Intel Xeon).", "rev-vdW-DF2 single point on a slab in our DFT code, with a search for lower electronic states, 12 runs (80 to 160 atoms): 36 to 1,625 s each on 16 vCPUs (AMD EPYC, Intel Xeon).", "r²SCAN+rVV10 single point on a slab in our DFT code, with a search for lower electronic states, 11 runs (80 to 160 atoms): 157 to 819 s each on 16 vCPUs (AMD EPYC, Intel Xeon).", "optB88-vdW single point on a slab in our DFT code, with a search for lower electronic states, 11 runs (80 to 160 atoms): 61 to 144 s each on 16 vCPUs (AMD EPYC, Intel Xeon).", "RPBE single point on a slab in our DFT code, with a search for lower electronic states, 11 runs (80 to 160 atoms): 48 to 153 s each on 16 vCPUs (AMD EPYC, Intel Xeon).", "rev-vdW-DF2 force constants of an adsorbate by finite differences in our DFT code, 10 runs (85 to 160 atoms): 567 to 1,728 s each on 16 vCPUs (AMD EPYC, Intel Xeon)."]}